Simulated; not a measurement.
{"material": "amorphous SiO₂/largely crystalline HfO₂ with an oxide layer of 75% C and 25% Al", "family": "dipole layers between amorphous silica and largely crystalline hafnia", "design": {"dopant": "C", "codopant": "Al", "share": 25}, "added_cations_1e14_per_cm2": {"Al": 1.81, "C": 5.44}, "method": "Learned potentials made this structure. NEP89 quenched the two films, and PET-MAD relaxed them, and then, with every mass set to 25 u, melted the middle of the stack at 5000 K, held it at 3200 K for 4.5 ps, cooled it to 1400 K in 9 ps and then to 100 K, and relaxed it. r²SCAN at 500 eV (PAW, Γ point, dipole correction) then relaxed it for up to 12 steps, towards 0.12 eV/Å. Atoms tagged 0 stayed where the potentials put them, and those tagged 2 moved as one body. The undoped stacks' and crystalline oxides' values were calculated beforehand in the DFT code, with the same PAW files. A threshold shift is the vacuum step of a blank, which is the same stack with a layer of HfO₂, less this stack's. In trials with C alone, no chain of bonds joined the silica to the hafnia in 12 of 16 cells. The shift of such a cell is that of two separate faces with the oxide between them, and not of a bonded gate stack. About half of the carbon was free CO₂.", "check_against_measurements": "This method missed its check: for six elements, differences between mean shifts were 0.32 V off, where 0.25 was allowed and predicting no change gives 0.44. That supports a large change's direction, and not its size. The other quantities are unchecked. Measured with Al alone, in other stacks: +40 mV for each 10¹⁴/cm² (Suarez-Segovia et al., IEEE Electron Device Letters), and +0.12 V for 0.56 nm of its oxide (Zheng et al., IEEE Transactions on Electron Devices, 2022). No measured shift was compared for C.", "limits": "There is no silicon channel, gate metal or fixed charge, and the layer was put at the interface by hand. The potentials have no explicit long-range electrostatics. PET-MAD's energies favour large dipoles more than r²SCAN's do, so it probably exaggerates differences between layers. The slab's free faces can set its gap. The melt's height is fixed by an assumed volume for each oxide, which the added thickness mostly repeats.", "note": "This is one small glass. Its step scatters from glass to glass by 0.6 to 1.2 V, depending on the layer, so only the mean of many is a prediction. A state's shares are as the DFT code divides it among the atoms, and another division would give other shares.", "zero_of_the_shifts": "The blank only adds HfO₂ to HfO₂, which should shift nothing, yet its vacuum step lies 0.26 ± 0.05 V from that of the stack with no layer, for an unknown cause. So the zero of these shifts is unsure by about that much, and those from the blank were mostly more negative than the measured ones.", "threshold_shift_of_all_cells_V": {"mean": -0.354, "standard_error": 0.119, "cells": 121, "mean_from_the_stack_with_no_layer": -0.088}, "r2SCAN": {"vacuum_step_hafnia_less_silica_eV": -1.453, "slab_gap_eV": 4.58, "highest_filled_state_shares": {"Si": 0.0, "O": 0.95, "Hf": 0.04, "C": 0.0, "Al": 0.0}, "lowest_empty_state_shares": {"Si": 0.0, "O": 0.4, "Hf": 0.6, "C": 0.0, "Al": 0.0}, "threshold_shift_V": -0.852, "largest_force_left_eV_per_angstrom": 0.104, "dopants": {"Al": {"effective_coordination_number": 3.97, "oxygen_bond_angstrom": 1.767, "share_of_its_oxygens_on_Si": 0.38, "share_of_its_oxygens_on_Hf": 0.62}, "C": {"effective_coordination_number": 2.48, "oxygen_bond_angstrom": 1.219, "share_of_its_oxygens_on_Si": 0.27, "share_of_its_oxygens_on_Hf": 0.33}}, "Si_O_Si_bridges": 44, "oxygens_on_one_Si": 8, "O_O_bonds": 0}, "structure_from_the_learned_potentials": {"cell_angstrom": [10.5, 10.5, 30.0], "elements": "Si O Si Si Si O O Si O O Si O O O O O Si O Si O O O O Si O Si Si O O O O Si O O O Si Si Si O O O Si Si Si Si O Si O O O O O O Si O O Si O O O O O O O O O Si O O Si O O Hf Hf O O O O Hf O Hf O O O O O O O Hf O O O O Hf Hf O O O Hf Hf O O Hf Hf O O O Hf O O O O O O O Hf Hf O Hf O O O O O O O O Hf O Hf O Hf Hf O O Hf O Hf O Hf O Hf Hf O C C C O O O O O O O O C Al O O C O O O Al O C O", "tags": "00010100000110000111010101100011010000111011011010101100001101001110101121222121112211121121222212212221221122112221221111221112121121122122111111111111111111111111111", "positions_angstrom": [[4.517, 4.554, 6.253], [3.075, 4.313, 6.946], [4.161, 9.939, 6.27], [6.142, 9.01, 12.101], [8.043, 7.101, 6.336], [3.948, 0.65, 10.352], [4.951, 3.144, 5.597], [3.866, 0.668, 8.751], [1.1, 3.578, 8.613], [8.564, 9.489, 8.702], [5.426, 1.963, 6.614], [9.22, 0.562, 10.806], [10.201, 2.307, 12.658], [9.339, 2.092, 8.341], [1.422, 2.11, 6.506], [8.844, 5.83, 5.739], [1.598, 0.598, 7.086], [5.608, 0.049, 12.336], [2.842, 1.318, 11.357], [7.38, 9.159, 11.055], [9.036, 8.365, 6.398], [4.003, 5.401, 11.695], [6.899, 2.22, 7.179], [8.084, 6.046, 13.001], [2.257, 0.732, 8.565], [5.367, 6.311, 11.236], [8.758, 9.561, 10.317], [7.51, 6.721, 7.833], [4.508, 1.939, 7.967], [8.569, 0.456, 6.444], [1.032, 7.781, 13.075], [10.151, 8.421, 12.521], [5.689, 4.797, 7.36], [5.166, 2.295, 13.921], [2.621, 10.382, 6.051], [6.006, 6.187, 8.132], [9.541, 4.578, 6.455], [8.461, 1.982, 6.96], [5.14, 7.906, 11.37], [5.63, 5.971, 9.68], [9.923, 8.537, 10.893], [9.264, 9.726, 7.234], [2.893, 4.226, 12.017], [2.231, 7.817, 14.192], [1.624, 3.633, 7.06], [1.306, 0.834, 11.23], [10.347, 0.819, 11.963], [5.227, 0.574, 5.799], [6.795, 5.926, 11.989], [0.638, 4.596, 6.196], [1.293, 4.525, 12.192], [5.017, 7.252, 7.411], [10.163, 10.026, 12.983], [4.705, 0.696, 13.52], [9.304, 4.631, 8.088], [4.519, 5.859, 5.262], [5.155, 7.275, 5.785], [0.322, 10.137, 7.279], [7.292, 5.821, 14.434], [3.24, 0.93, 12.875], [6.736, 7.377, 5.401], [2.556, 6.39, 14.891], [4.384, 8.617, 5.364], [4.37, 9.854, 7.91], [8.944, 7.423, 13.009], [9.85, 3.692, 10.535], [10.275, 3.85, 12.084], [8.979, 3.137, 5.938], [3.58, 8.448, 13.662], [10.008, 3.449, 8.973], [2.997, 2.928, 11.058], [9.157, 4.822, 12.763], [3.696, 2.946, 23.218], [1.853, 6.718, 20.543], [8.939, 1.535, 22.732], [3.698, 1.573, 24.692], [1.949, 4.063, 22.916], [3.659, 0.293, 20.294], [0.197, 2.949, 23.213], [7.212, 2.723, 21.08], [5.278, 1.372, 20.625], [0.136, 5.395, 20.708], [5.444, 1.535, 22.732], [3.694, 6.833, 24.663], [0.605, 4.745, 17.706], [0.123, 8.034, 21.042], [7.388, 8.02, 21.099], [1.951, 9.32, 22.904], [5.54, 6.888, 20.452], [8.746, 10.096, 19.222], [7.196, 4.394, 24.736], [9.016, 7.64, 18.898], [3.693, 4.391, 24.738], [0.2, 8.203, 23.184], [5.444, 5.541, 24.302], [8.945, 4.06, 22.921], [8.923, 2.619, 19.145], [3.702, 9.629, 24.722], [8.949, 0.279, 24.31], [0.136, 3.82, 19.391], [5.444, 4.061, 22.926], [0.198, 4.394, 24.731], [7.199, 8.2, 23.188], [3.725, 3.843, 18.934], [0.196, 6.833, 24.656], [5.442, 6.788, 22.71], [2.609, 5.07, 19.949], [8.921, 6.507, 20.626], [5.454, 9.318, 22.907], [1.949, 6.793, 22.706], [3.718, 2.765, 21.093], [5.503, 2.623, 19.032], [7.194, 1.575, 24.693], [0.201, 9.631, 24.722], [0.198, 1.574, 24.683], [0.012, 9.079, 19.194], [3.7, 8.201, 23.186], [7.194, 6.834, 24.664], [8.905, 1.233, 20.553], [3.676, 7.598, 20.967], [8.795, 5.117, 18.94], [6.922, 0.216, 20.595], [8.94, 6.79, 22.707], [7.203, 9.63, 24.727], [3.648, 4.682, 17.194], [1.119, 7.372, 18.743], [0.426, 0.219, 20.291], [1.948, 5.541, 24.295], [7.667, 1.668, 16.139], [7.194, 2.947, 23.219], [0.168, 2.598, 21.121], [7.092, 4.002, 19.52], [8.946, 5.541, 24.297], [1.724, 8.962, 15.396], [7.208, 5.476, 20.897], [5.451, 0.279, 24.311], [1.952, 1.537, 22.73], [10.007, 6.304, 17.571], [8.949, 9.318, 22.905], [1.952, 0.279, 24.308], [5.944, 8.244, 19.115], [2.051, 1.414, 20.634], [4.284, 5.807, 15.767], [1.9, 2.64, 19.054], [0.817, 8.784, 16.302], [7.505, 5.632, 15.725], [7.681, 0.514, 16.244], [4.934, 7.586, 15.982], [0.715, 9.622, 17.259], [7.7, 9.858, 16.357], [3.189, 1.839, 16.571], [8.713, 5.741, 16.119], [5.125, 4.413, 14.431], [5.319, 5.17, 19.371], [1.04, 2.035, 15.726], [4.558, 3.421, 13.947], [5.028, 8.706, 14.678], [7.171, 3.479, 9.591], [4.886, 10.446, 14.897], [6.594, 3.227, 10.57], [3.325, 3.556, 13.507], [6.389, 8.438, 13.577], [0.04, 7.779, 16.195], [7.273, 9.187, 19.717], [6.54, 5.365, 16.464], [2.108, 1.932, 16.156], [6.022, 2.991, 11.536]]}, "structure_after_r2SCAN": {"cell_angstrom": [10.5, 10.5, 30.0], "elements": "Si O Si Si Si O O Si O O Si O O O O O Si O Si O O O O Si O Si Si O O O O Si O O O Si Si Si O O O Si Si Si Si O Si O O O O O O Si O O Si O O O O O O O O O Si O O Si O O Hf Hf O O O O Hf O Hf O O O O O O O Hf O O O O Hf Hf O O O Hf Hf O O Hf Hf O O O Hf O O O O O O O Hf Hf O Hf O O O O O O O O Hf O Hf O Hf Hf O O Hf O Hf O Hf O Hf Hf O C C C O O O O O O O O C Al O O C O O O Al O C O", "tags": "00010100000110000111010101100011010000111011011010101100001101001110101121222121112211121121222212212221221122112221221111221112121121122122111111111111111111111111111", "positions_angstrom": [[4.517, 4.554, 6.253], [3.075, 4.313, 6.946], [4.161, 9.939, 6.27], [6.252, 9.026, 12.116], [8.043, 7.101, 6.336], [3.996, 0.642, 10.346], [4.951, 3.144, 5.597], [3.866, 0.668, 8.751], [1.1, 3.578, 8.613], [8.564, 9.489, 8.702], [5.426, 1.963, 6.614], [9.334, 0.558, 10.784], [10.284, 2.296, 12.654], [9.339, 2.092, 8.341], [1.422, 2.11, 6.506], [8.844, 5.83, 5.739], [1.598, 0.598, 7.086], [5.723, 0.071, 12.33], [2.94, 1.325, 11.384], [7.494, 9.16, 11.079], [9.036, 8.365, 6.398], [4.095, 5.41, 11.716], [6.899, 2.22, 7.179], [8.198, 6.047, 12.994], [2.257, 0.732, 8.565], [5.458, 6.317, 11.253], [8.85, 9.561, 10.309], [7.51, 6.721, 7.833], [4.508, 1.939, 7.967], [8.569, 0.456, 6.444], [1.179, 7.812, 13.039], [10.277, 8.42, 12.49], [5.689, 4.797, 7.36], [5.297, 2.33, 13.904], [2.621, 10.382, 6.051], [6.006, 6.187, 8.132], [9.541, 4.578, 6.455], [8.461, 1.982, 6.96], [5.253, 7.914, 11.392], [5.68, 5.974, 9.69], [10.032, 8.543, 10.861], [9.264, 9.726, 7.234], [2.986, 4.231, 12.041], [2.377, 7.841, 14.164], [1.624, 3.633, 7.06], [1.411, 0.826, 11.264], [10.442, 0.812, 11.96], [5.227, 0.574, 5.799], [6.894, 5.93, 11.995], [0.638, 4.596, 6.196], [1.376, 4.506, 12.192], [5.017, 7.252, 7.411], [10.252, 10.015, 12.967], [4.838, 0.73, 13.523], [9.304, 4.631, 8.088], [4.519, 5.859, 5.262], [5.155, 7.275, 5.785], [0.322, 10.137, 7.279], [7.422, 5.863, 14.441], [3.364, 0.954, 12.897], [6.736, 7.377, 5.401], [2.731, 6.403, 14.825], [4.384, 8.617, 5.364], [4.37, 9.854, 7.91], [9.08, 7.409, 12.975], [9.886, 3.683, 10.541], [10.355, 3.837, 12.081], [8.979, 3.137, 5.938], [3.72, 8.514, 13.666], [10.008, 3.449, 8.973], [3.097, 2.931, 11.084], [9.246, 4.806, 12.772], [3.816, 2.985, 23.227], [1.98, 6.774, 20.55], [9.06, 1.574, 22.742], [3.818, 1.613, 24.701], [2.069, 4.103, 22.925], [3.779, 0.351, 20.294], [0.318, 2.988, 23.222], [7.336, 2.767, 21.088], [5.392, 1.429, 20.632], [0.271, 5.44, 20.71], [5.565, 1.574, 22.741], [3.814, 6.872, 24.672], [0.743, 4.768, 17.722], [0.24, 8.082, 21.04], [7.514, 8.065, 21.102], [2.071, 9.36, 22.913], [5.653, 6.929, 20.47], [8.855, 10.111, 19.255], [7.317, 4.433, 24.746], [9.16, 7.654, 18.887], [3.813, 4.43, 24.747], [0.32, 8.243, 23.193], [5.565, 5.581, 24.311], [9.065, 4.1, 22.93], [9.05, 2.626, 19.148], [3.823, 9.669, 24.731], [9.07, 0.318, 24.319], [0.251, 3.849, 19.406], [5.565, 4.101, 22.935], [0.319, 4.433, 24.74], [7.32, 8.239, 23.197], [3.851, 3.9, 18.943], [0.316, 6.873, 24.665], [5.562, 6.828, 22.719], [2.766, 5.147, 19.96], [9.05, 6.55, 20.635], [5.574, 9.357, 22.916], [2.069, 6.832, 22.715], [3.838, 2.816, 21.101], [5.621, 2.676, 19.04], [7.314, 1.615, 24.703], [0.321, 9.67, 24.731], [0.319, 1.614, 24.692], [0.127, 9.115, 19.18], [3.821, 8.24, 23.195], [7.314, 6.873, 24.674], [9.021, 1.266, 20.563], [3.797, 7.662, 20.989], [8.936, 5.134, 18.963], [7.023, 0.261, 20.599], [9.061, 6.829, 22.716], [7.323, 9.67, 24.736], [3.79, 4.732, 17.193], [1.246, 7.411, 18.738], [0.558, 0.264, 20.259], [2.068, 5.581, 24.304], [7.626, 1.755, 16.208], [7.314, 2.987, 23.228], [0.282, 2.636, 21.127], [7.21, 4.054, 19.538], [9.066, 5.581, 24.306], [1.863, 8.957, 15.39], [7.337, 5.522, 20.905], [5.572, 0.319, 24.32], [2.073, 1.576, 22.74], [10.135, 6.31, 17.571], [9.069, 9.358, 22.914], [2.072, 0.319, 24.317], [6.056, 8.27, 19.125], [2.175, 1.458, 20.642], [4.445, 5.844, 15.772], [2.033, 2.698, 19.072], [0.924, 8.77, 16.264], [7.646, 5.638, 15.723], [7.661, 0.599, 16.306], [5.061, 7.63, 15.998], [0.757, 9.62, 17.2], [7.709, 9.942, 16.415], [3.219, 1.892, 16.496], [8.858, 5.681, 16.112], [5.258, 4.446, 14.415], [5.445, 5.213, 19.394], [1.017, 1.994, 15.759], [4.683, 3.45, 13.942], [5.16, 8.75, 14.7], [7.212, 3.487, 9.56], [5.042, 10.492, 14.902], [6.628, 3.237, 10.524], [3.441, 3.579, 13.525], [6.514, 8.471, 13.594], [0.188, 7.736, 16.146], [7.364, 9.234, 19.737], [6.669, 5.405, 16.463], [2.113, 1.941, 16.134], [6.04, 3.0, 11.495]]}, "run_times": ["melt and quench of 2 cells with the learned potential PET-MAD, 64 runs (167 atoms): 2,160 to 5,905 s each on 4 vCPUs (AMD EPYC, Intel Xeon).", "r²SCAN relaxation, 125 runs (167 atoms): 148 to 845 s each on 16 vCPUs (AMD EPYC, Intel Xeon).", "HSE06 single point, 4 runs (167 atoms): 375 to 515 s each on 16 vCPUs (AMD EPYC)."]}